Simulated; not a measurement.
{"film": "amorphous In–Ga oxide (In:Ga = 1:1)", "defect": "one added H", "series": "Added H atoms in amorphous In–Ga oxide (In:Ga = 1:1), from site to site", "method": "Plane-wave PAW DFT in our DFT code, at the one k-point (¼, ¼, ¼) and at the film's own fixed lattice. r²SCAN found the structures, with the middle of a smooth cutoff at 330 eV in the searches and then at 540 eV. HSE06, DD-PBE0 and HISS are single points at those structures, at 510 eV. DD-PBE0 has 1/ε∞ = 0.275 of exact exchange, by the film's calculated ε∞, and HISS is a double range-separated hybrid. An even number of electrons was relaxed without spin, and then tested for a lower magnetic state in r²SCAN, but in the hybrids only at saddles with a narrow gap. \"HSE06, relaxed\" is no single point, but has each structure converged again in HSE06. At each charge DFT relaxed starting structures about the site, and for a full shell that stayed there a learned potential proposed more. The lowest form at the site was taken, which needn't be the lowest in the cell. Where hops were searched, it then settled, step by step, into any lower minimum that it reaches with its electrons kept, either over less than 0.2 eV or, if that minimum is no hop away, by a way no higher than its lowest hop. Values are for the settled form unless they say otherwise. H was searched throughout one sphere, of radius 3.5 Å about an O, so its forms lie at different places. At +1 it's a hydroxyl. At −1 it was searched as H⁻ on metal, and separately as a hydroxyl beside two electrons that metals trap within 4.2 Å of the H, and a level takes the lower of those in each method unless it says otherwise. That second search mostly began by drawing two metals together as the O between them made way. It had no learned potential, hops or settling, so how fast its form arises is unknown, and charge 0 wasn't started from it. A formation energy has the Fermi level at the conduction edge, counts O from ½O₂ and H from ½H₂ at rest, and has Kumagai and Oba's correction for a charge's images. A level (q/q′) is the Fermi level at which those charges tie. Levels are counted from the same method's conduction edge in the perfect cell, with its atoms at rest, so a negative one is in the gap and a positive one in the band. That edge is at Γ, from a 2×2×2 mesh. Electrons that spread over more than a quarter of the atoms are the band's, and give no value. Atoms' shares and charges, lengths and harmonic wavenumbers are r²SCAN's. A free energy adds the ideal gas and three modes for each atom that comes or goes, and no other change in the film's vibrations or edges. To see whether the glass itself had relaxed, each full shell's form was undone, with any missing O put back in the best of up to 25 holes. A form one hop away wasn't, and may include such a gain. It's the end of one of the lowest few hops, and others may end lower. In, Ga and Zn count as bonded to O within 2.65, 2.35 and 2.5 Å, and to H within 2.45, 2.2 and 2.25. A bond to O is broken or made if it passes that by 0.15 Å on both sides. Coordinates are in Å from the O, the vacant site, the H or the middle of two H.", "film's_making": "The film is modelled by 8 cubic, periodic and stoichiometric cells of 180 atoms, with no surface and no hydrogen of their own. A learned potential cooled each from a melt, at 10 K/ps from 1,900 to 700 K, at no pressure. r²SCAN relaxed the cells to zero pressure, though a cube keeps a shear stress of about 1 GPa, and aged them: it put a vacancy (neutral, and +2) or a proton at each O, or a hydride beside each metal atom, relaxed, undid that and relaxed again, and kept any form that was over 0.04 eV lower with no O–O or metal–metal bond. A wider search can still find lower ones. A sputtered or ALD film isn't made so, and its structure may differ.", "known_errors": "At 34 sites r²SCAN's search was repeated with twice the effort and another seed. Of their 60 forms, 49 kept their energy within 0.05 eV. Seven came out lower, by up to 0.4 eV (about 30% of r²SCAN's gap), and four higher, by up to 0.75. Forms in five compositions were relaxed again in cells eight times as large, in r²SCAN at the lower cutoff and with no new search. Some bare vacancies then gave their electrons to the band, and fell by 0.4 to 1.5 eV (30% of r²SCAN's gap or more), so the small cell can hold forms that a film wouldn't. They were all three neutral ones whose filled level lay within 0.3 eV of the conduction edge, three of 13 from there to 0.7, and seven of nine at +1 within 0.6, but none of 13 deeper forms. With electrons kept at the defect, 39 levels moved by 0.05 eV (root mean square; 4% of that gap), and 81 formation energies by 0.06, but 20 others, in which more than five atoms move over 0.5 Å, by 0.18 (15%). At the same structures, 16 r²SCAN levels differed in VASP by 0.04 eV, and 40 formation energies by 0.07 (root mean squares; 3 and 5% of the gap). From each method's conduction edge, 29 levels lay on average 0.57 eV higher in r²SCAN than in the RPA with G₀W₀'s edge, and 0.40 higher in HSE06 (19 and 14% of G₀W₀'s gap). DD-PBE0's and HISS's differed from the RPA's by 2 and 5% of it (root mean squares), though their gaps are 17% wider. Those tests were made before the hydroxyl was searched at −1. With about twice the starts its energy stayed within 0.05 eV at 17 of 24 sites, fell at six, by up to 0.3 eV (about 25% of r²SCAN's gap), and rose at one, by 0.4. A site then also starts from the whole cell's other minima, which lowered about one in eight, by a median of 0.3 eV and up to 1.2. Others may be missed by as much. In cells eight times as large, 20 forms with two electrons trapped beside one H were relaxed again too. Five of the nine whose filled level lay over r²SCAN's conduction edge or within 0.3 eV of it gave them to the band, but none of 11 deeper ones. With their electrons kept, their levels moved by 0.05 eV (root mean square; 3% of r²SCAN's gap). With the hydroxyl, 13 r²SCAN levels differed in VASP by 0.02 eV (2% of the gap), and 11 lay on average 0.57 eV over the RPA's, HSE06's 0.36 over, DD-PBE0's 0.04 under and HISS's 0.06 over (19, 12, 1 and 2% of G₀W₀'s gap). The correction for images puts its whole charge at the H, which by a model of two point charges lowers its level by about 0.02 eV.", "lab_check": "We found no measured thermodynamic level or formation energy of this defect in an amorphous film, so those and their trends with composition are unchecked. r²SCAN and HSE06 make H a shallow donor in crystalline ZnO, In₂O₃ and β-Ga₂O₃, as H or muonium is observed to be, while DD-PBE0 and HISS put its (+1/−1) level 0.3 eV under β-Ga₂O₃'s conduction edge. In dense amorphous InGaZnO₄ each method makes the lowest H⁺ stabler than the lowest H⁻ up to the conduction edge, in all eight cells, and in HSE06 no neutral atom was stable at any of 58 sites, as measured carriers and muons imply. A hydroxyl beside two trapped electrons, which was searched after that check, is stabler than the cell's lowest H⁺ at the edge in one of them in DD-PBE0 and HISS, and in none in r²SCAN or HSE06. With no bar set, H⁻'s filled level there (at the 50 or so sites where it stood out from the valence band) was on average 27% shallower in HSE06 than a measured state that grows with H but may be OH's, and 3 to 6% deeper in HISS and DD-PBE0. Five of hydrogen's harmonic wavenumbers in crystalline ZnO and In₂O₃ were 5.3% from measured ones in r²SCAN (root mean square, with the stretches' anharmonicity taken out), which just misses our bar of 5%. HSE06's gap of amorphous InGaZnO₄ is 21% under measured ones, and DD-PBE0's and HISS's are 8 to 9% over.", "cell": {"atoms": "In36 Ga36 O108", "side_Å": 13.2, "film's_density_g/cm³": 6.02}, "site": "cell 3, site 149, an O that was chosen at random, apart from its cell's others", "cell's_gap_eV": {"r²SCAN": 1.75, "HSE06": 2.8, "DD-PBE0": 3.75, "HISS": 3.79, "HSE06, relaxed": 2.83}, "calculated_static_permittivity_in_the_correction": 12.9, "charges": [{"charge": "+1", "starting_structures": "57, of which 15 went to another place or bonding", "hydrogen_is": "a hydroxyl", "hydrogen": [{"nearest_O_Å": 1.038, "next_O_Å": 1.46, "between_those_O_Å": 2.49, "nearest_O's_metals": "Ga at 1.86 Å (4 O), In at 2.14 Å (5 O)", "Bader_charge_e": 0.64}], "from_the_chosen_site_Å": 3.18, "film's_change": {"furthest_move": "In by 1.25 Å", "move_over_0.5_Å": "2 In and 1 Ga", "bonds_broken": "4 In–O and 1 Ga–O", "bonds_made": "2 In–O and 1 Ga–O"}, "atoms_within_3.5_Å_xyz": "H 0.00 0.00 0.00; O -0.52 -0.88 0.20; O 0.86 1.16 -0.22; Ga -0.25 -1.25 2.00; O 0.27 -0.41 -2.62; In -0.69 -2.01 -1.60; Ga 1.80 0.81 -1.94; In -0.35 2.83 0.29; O 0.47 0.05 3.06; In 2.50 -1.81 0.29; O 2.96 -0.39 -1.09; O 1.24 -2.38 1.83; O -1.65 2.46 -1.35; In 2.57 1.84 0.91; O -2.02 1.11 2.37; O 1.10 -3.11 -0.71", "H's_wavenumbers_cm⁻¹": [2337, 1338, 1047], "formation_energy_eV": {"r²SCAN": -0.74, "HSE06": -0.63, "DD-PBE0": -0.23, "HISS": -0.28, "HSE06, relaxed": -0.58}, "of_which_the_images'_correction_in_r²SCAN_eV": 0.12, "to_add_for_a_free_energy_eV": {"for its H, against 0.05 bar of H₂": {"100 °C": 0.41}}}, {"charge": "0", "searched_without": "any start from the hydroxyl beside trapped electrons, which with one electron may be a form too, and the lowest", "starting_structures": "2, of which 1 trapped their charge elsewhere in the film and 1 gave electrons to the conduction band", "no_form": "r²SCAN found none here, and the hybrids weren't tried."}, {"charge": "−1", "searched_as": "H⁻ on metal", "starting_structures": "45, of which 11 went to another place or bonding and 5 gave electrons to the conduction band", "hydrogen_is": "H on metal", "hydrogen": [{"nearest_O_Å": 2.546, "its_metals": "In at 1.89 Å (4 O), In at 1.96 Å (5 O)", "Bader_charge_e": -0.47}], "from_the_chosen_site_Å": 3.49, "film's_change": {"furthest_move": "O by 1.35 Å", "move_over_0.5_Å": "3 O and 1 Ga", "bonds_broken": "2 In–O and 1 Ga–O", "bonds_made": "2 In–O and 2 Ga–O"}, "atoms_within_3.5_Å_xyz": "H 0.00 0.00 0.00; In 0.22 1.39 1.27; In 0.69 -1.59 -0.92; O 0.50 -2.24 1.11; O 0.02 -0.32 -2.54; Ga -0.79 -1.25 2.12; O -1.76 0.44 1.83; O 2.27 1.08 1.07; O -1.05 2.25 -1.13; In -1.83 0.51 -2.22; O 0.51 0.04 2.93; O 2.61 -0.50 -1.57; O -1.19 -2.64 -1.25; Ga 3.13 1.28 -0.55; O 2.04 2.00 -1.93; O -3.38 0.01 -0.91", "H's_wavenumbers_cm⁻¹": [1475, 820, 683], "highest_filled_Kohn–Sham_level_with_over_8%_on_H,_where_near_or_over_the_valence_edge_eV": {"r²SCAN": -1.65, "HSE06": -2.56, "DD-PBE0": -3.47, "HISS": -3.45, "HSE06, relaxed": -2.59}, "formation_energy_eV": {"r²SCAN": 0.96, "HSE06": 0.89, "DD-PBE0": 0.5, "HISS": 0.63, "HSE06, relaxed": 0.86}, "of_which_the_images'_correction_in_r²SCAN_eV": 0.08, "to_add_for_a_free_energy_eV": {"for its H, against 0.05 bar of H₂": {"100 °C": 0.3}}}, {"charge": "−1", "searched_as": "a hydroxyl beside two trapped electrons", "starting_structures": "98, of which 21 went to another place or bonding, 48 gave electrons to the conduction band and 3 trapped their charge elsewhere in the film", "hydrogen_is": "a hydroxyl", "hydrogen": [{"nearest_O_Å": 0.989, "next_O_Å": 1.61, "between_those_O_Å": 2.59, "nearest_O's_metals": "In at 2.11 Å (5 O), In at 2.12 Å (6 O)", "Bader_charge_e": 0.61}], "trapped_electrons": {"of_the_highest_filled_level": "Ga with 3 O has 20% (and gains 0.58 e), In with 4 O has 15% (and gains 0.47 e)", "closest_of_those_metals": "Ga–In at 2.53 Å, against 3.23 in the perfect film"}, "from_the_chosen_site_Å": 2.89, "film's_change": {"furthest_move": "Ga by 1.01 Å", "move_over_0.5_Å": "1 Ga and 2 O", "bonds_broken": "1 In–O and 1 Ga–O", "bonds_made": "1 Ga–O"}, "atoms_within_3.5_Å_xyz": "H 0.00 0.00 0.00; O 0.52 0.41 -0.74; O -0.60 -0.69 1.33; Ga 0.92 -0.51 2.37; In 0.44 -0.86 -2.42; In 2.58 0.35 -0.23; In -2.17 0.76 1.47; O 2.35 -1.18 1.24; O -1.66 -1.07 -2.16; O -2.58 1.21 -0.66; O -0.90 2.42 1.73; O 2.13 -1.81 -1.38; O 1.61 1.23 2.38; In -1.43 -2.64 0.97; Ga -3.11 -0.47 -1.13; O -3.09 -1.12 0.63; O 2.36 2.46 -0.72", "H's_wavenumbers_cm⁻¹": [3177, 1115, 934], "trapped_electrons'_Kohn–Sham_level_eV": {"r²SCAN": -0.06, "HSE06": -0.6, "DD-PBE0": -1.43, "HISS": -1.12, "HSE06, relaxed": -0.77}, "formation_energy_eV": {"r²SCAN": 0.83, "HSE06": 0.64, "DD-PBE0": 0.26, "HISS": 0.43, "HSE06, relaxed": 0.59}, "of_which_the_images'_correction_in_r²SCAN_eV": 0.1, "to_add_for_a_free_energy_eV": {"for its H, against 0.05 bar of H₂": {"100 °C": 0.44}}, "relaxed_at_+1,_in_r²SCAN_at_the_lower_cutoff": {"over_the_form_given_at_+1_eV": -0.02, "film's_furthest_atom_from_its_first_place_Å": 1.07}}], "level_(+1/−1)_from_the_conduction_edge_eV": {"r²SCAN": 0.79, "HSE06": 0.63, "DD-PBE0": 0.25, "HISS": 0.35, "HSE06, relaxed": 0.58}, "that_level_with_each_form_at_−1_eV": {"searched as H⁻ on metal": {"r²SCAN": 0.85, "HSE06": 0.76, "DD-PBE0": 0.37, "HISS": 0.45, "HSE06, relaxed": 0.72}, "searched as a hydroxyl beside two trapped electrons": {"r²SCAN": 0.79, "HSE06": 0.63, "DD-PBE0": 0.25, "HISS": 0.35, "HSE06, relaxed": 0.58}}, "stable_charge_at_the_conduction_edge,_before_any_hop": {"r²SCAN": "+1", "HSE06": "+1", "DD-PBE0": "+1", "HISS": "+1", "HSE06, relaxed": "+1"}, "those_methods_agree_on_it": true, "notes": ["At charge +1, the film doesn't go back once the defect is undone, but in r²SCAN stays 0.49 eV over where it began.", "In the first form at −1, the film doesn't go back once the defect is undone, but in r²SCAN stays 0.49 eV over where it began.", "In the second form at −1, in r²SCAN, the highest filled level lies over the conduction edge or within 0.3 eV of it, so in a larger cell the band may take its electrons."], "note_on_the_runs": "A run of rough relaxations has up to four, with the time of all and the steps of the longest.", "run_times": ["rough r²SCAN relaxations of a search, in our DFT code, 33 runs (180 to 181 atoms): 62 to 552 s each on 8 vCPUs (AMD EPYC).", "relaxations with a learned potential, and not DFT, 2 runs (181 atoms): 7 to 9 s each on one shared H100.", "r²SCAN relaxation and single point, in our DFT code, 5 runs (180 to 181 atoms): 224 to 329 s each on 8 vCPUs (AMD EPYC).", "single points in HSE06, DD-PBE0, HISS, with the search for lower states, in our DFT code, 3 runs (180 to 181 atoms): 44 to 50 s each on one H200.", "HSE06 relaxation and single point, in our DFT code, 3 runs (180 to 181 atoms): 23 to 29 s each on one H200.", "r²SCAN force constants by finite differences, in our DFT code, 3 runs (181 atoms): 283 to 544 s each on 8 vCPUs (AMD EPYC).", "the molecule H₂ in each method, in our DFT code (2 atoms): 149 s on 8 vCPUs (AMD EPYC).", "rough r²SCAN relaxations of a search, in our DFT code, 27 runs (180 to 181 atoms): 398 to 2,981 s each on 4 vCPUs (AMD EPYC, Intel Xeon).", "single points in HSE06, DD-PBE0, HISS, with the search for lower states, in our DFT code (181 atoms): 43 s on one H100.", "HSE06 relaxation and single point, in our DFT code (181 atoms): 26 s on one H100.", "r²SCAN relaxation and single point, in our DFT code (180 atoms): 14 s on one H200.", "single points in r²SCAN, HSE06, DD-PBE0, HISS, with the search for lower states, in our DFT code (180 atoms): 140 s on one H200.", "single points in HSE06, with the search for lower states, in our DFT code (180 atoms): 39 s on one H200."]}